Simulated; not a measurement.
{"formula": "C10H9ClN2O4", "space_group": "P2_1", "property": "band gap", "method": {"name": "HSE06, without phonons or spin–orbit coupling, but for the values that name the coupling", "program": "dft", "known_error": ""}, "notes": ["HSE06's band edges were sought on its k-mesh, at points where the ground state's bands lie at or near their edges, and where its own levels pointed to a narrower gap. So a place that symmetry doesn't fix is usually taken from those bands, and is only rough.", "Coordinates of k are in the reciprocal axes of the conventional cell."], "values": {"band_gap_eV": 3.24, "gap_type": "indirect, but nearly direct", "valence_top_at": "near k = (0, 0.39, 0)", "conduction_bottom_at": "near k = (0, 0.22, 0)", "least_direct_gap_eV": 3.25, "least_direct_gap_at": "near k = (0, 0.36, 0)", "band_gap_with_spin_orbit_eV": 3.24}, "structure": {"cell": {"a": 7.077, "b": 6.471, "c": 11.521, "beta": 106}, "sites": [["C", "2a", 0.0419, -0.0015, 0.4252], ["C", "2a", 0.0676, 0.9809, 0.3095], ["C", "2a", 0.1017, 0.5, 0.8015], ["C", "2a", 0.0948, 0.9864, 0.9226], ["C", "2a", 0.1909, 0.7175, 0.8167], ["C", "2a", 0.2017, 0.9934, 0.5265], ["C", "2a", 0.2565, 0.9584, 0.2956], ["C", "2a", 0.3419, 0.7498, 0.9408], ["C", "2a", 0.3882, 0.9707, 0.5101], ["C", "2a", 0.4178, 0.9542, 0.3962], ["H", "2a", 0.0763, 0.402, 0.2467], ["H", "2a", 0.058, 0.4557, 0.8814], ["H", "2a", 0.104, 0.5156, 0.5631], ["H", "2a", 0.1836, 0.0112, 0.6162], ["H", "2a", 0.2579, 0.7453, 0.743], ["H", "2a", 0.2763, 0.9436, 0.2058], ["H", "2a", 0.3465, 0.618, 1.0005], ["H", "2a", 0.4355, 0.435, 0.6133], ["H", "2a", 0.4889, 0.7828, 0.9334], ["O", "2a", 0.0017, 0.126, 0.9507], ["O", "2a", 0.2726, 0.926, 0.9935], ["O", "2a", 0.277, 0.4588, 0.4021], ["O", "2a", 0.4679, 0.4592, 0.2841], ["N", "2a", 0.0467, 0.8719, 0.8207], ["N", "2a", 0.4417, 0.4626, 0.3848], ["Cl", "2a", 0.2975, 0.3236, 0.7949]], "relaxed_in": "r²SCAN+rVV10", "starting_structure": "a measured one from the Crystallography Open Database"}, "ground_state": {"method": "r²SCAN+rVV10", "program": "dft", "energy_above_hull_meV_per_atom": 364, "band_gap_eV": 2.16, "magnetic_order": "none"}, "notes_on_the_results": {"notes": ["At their nearest, the two edges' k-points lie 0.16 Å⁻¹ apart.", "Spin–orbit coupling doesn't change the gap in r²SCAN on this structure, and so is taken not to change HSE06's.", "The remaining notes are on the crystal's structure and ground state.", "Its volume ends 6% smaller than in the measured structure from which it began. The calculation leaves out thermal and zero-point expansion."]}, "run_times": {"this_property": ["HSE06 single point with band energies (52 atoms, 24 k-points, bands at 7 k-points): 46 s on 32 vCPUs (Intel Xeon).", "r²SCAN single point, 2 runs (52 atoms): 9 s (24 k-points) and 21 s (90 k-points) on 16 vCPUs.", "r²SCAN single point with band energies, 2 runs (52 atoms, 24 k-points): 37 s (bands at 63 k-points) and 50 s (bands at 37 k-points) on 16 vCPUs (Intel Xeon).", "r²SCAN+SOC single point with band energies (52 atoms, 24 k-points, with a search for the band edges over many further k-points): 2.0 min on 16 vCPUs (Intel Xeon).", "Together these used 88 vCPU-minutes.", "Of these, the runs added for a study of the band edges with spin–orbit coupling (methods run: r²SCAN, r²SCAN+SOC) used 63 vCPU-minutes.", "A calculation may also rest on runs that weren't added for it."]}}